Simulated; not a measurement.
{"material": "amorphous Si₇₉Li₂₁ oxide", "family": "silicate glasses and oxynitrides", "design": {"base": "Si", "second": "Li", "second_percent": 21, "third": null, "third_percent": 0, "fourth": null, "fourth_percent": 0, "nitrogen": 0}, "nominal_atomic_percent": {"Li": 7.82, "O": 62.76, "Si": 29.42}, "method": "One cell of this glass, which learned potentials quenched from the melt and DFT then relaxed. One cell's values scatter about the glass's. Springs kept the hot anions from pairing. So fast a quench leaves more disorder than a real glass has, and the composition may really crystallise or unmix. VASP then calculated the cells in r²SCAN+rVV10 at one k-point, without spin. A cell counts as relaxed if no force is over 0.15 eV/Å. A learned potential proposes how the ions follow a strain or a field, and directions in which it slides are pinned. That can leave one cell's modulus a fifth too high. The moduli are Voigt's averages, an upper bound. Neighbours are counted within 1.32 times the cation's usual distance to its three nearest anions, and their means are over the cations. The mean bond length averages each kind of bond's median. The formation energy is from the elements' crystals and molecules, whose runs had their own cutoff and k-meshes, with no correction. The electrons' responses are plain r²SCAN's. The spectrum is of independent electrons on a finer mesh, with the empty bands raised by HSE06's shift. Tauc's line is fitted where α is 30,000 to 200,000 per cm, and no gap is given where it ends well below the cells' lowest transitions. The index is at 633 nm, from ε∞ in a finite field, with that spectrum's dispersion.", "check_against_measurements": {"summary": "Against measurements on dense films and bulk glasses of oxides and oxynitrides, this method's mean error, and its root-mean-square error in a change, were: density 1% low and 5% (45 cases); Young's modulus 18% low and 21% (29 cases); index 1% high and 3% (34 cases); dielectric constant κ 3% low and 37% (76 cases); Tauc gap 13% low and 23% (31 cases, and 1 with no value). Over amorphous materials of all sorts, they were 1% high and 2% for 50 bond lengths, and 1% high and 13% for 53 coordination numbers. No formation energy or thermal conductivity was compared.", "properties": {"density": {"bar": "met", "least_change_taken_as_resolved": "12%"}, "Young's modulus": {"bar": "missed, with an error in a change of 21% (23% among films), against a bar of 11% and 64% for predicting no change", "least_change_taken_as_resolved": "26%"}, "refractive index": {"bar": "missed, with an error in a change of 4.1% among films, against a bar of 3.5% and 19% for predicting no change", "least_change_taken_as_resolved": "7%"}, "dielectric constant κ": {"bar": "missed, with an error in a change of 37% (45% among films), against a bar of 15% and 90% for predicting no change", "least_change_taken_as_resolved": "45%"}, "Tauc gap": {"bar": "missed, with an error in a change of 23%, against a bar of 9% and 39% for predicting no change", "least_change_taken_as_resolved": "26%"}, "mean bond length": {"bar": "missed, with an error in a change of 2.7% among films, against a bar of 2% and 22% for predicting no change", "least_change_taken_as_resolved": "4%"}, "mean coordination number": {"bar": "missed, with an error in a change of 13% (15% among films), against a bar of 10% and 69% for predicting no change", "least_change_taken_as_resolved": "17%"}}}, "atoms_in_the_cell": {"Li": 8, "O": 64, "Si": 30}, "density_g_per_cm3": 2.198, "youngs_modulus_gpa": 62.021, "mean_coordination": 3.974, "mean_bond_length_angstrom": 1.713, "formation_energy_ev_per_atom": -2.9, "bulk_modulus_gpa": 32.065, "shear_modulus_gpa": 26.333, "failures": [], "structure_from_the_learned_potential": {"cubic_cell_side_angstrom": 11.395, "positions_angstrom": {"Li": [[7.628, 7.018, 6.873], [5.324, 8.822, 2.568], [6.939, 4.741, 4.672], [5.615, 5.87, 7.528], [2.629, 3.619, 10.294], [10.049, 9.077, 5.747], [8.409, 2.864, 3.786], [1.454, 3.343, 3.726]], "O": [[9.544, 10.854, 1.571], [0.568, 7.183, 8.954], [6.699, 3.512, 3.264], [2.695, 10.394, 2.498], [5.637, 2.119, 7.526], [8.058, 7.77, 2.71], [2.489, 4.716, 0.477], [3.943, 7.44, 1.596], [10.176, 3.804, 0.574], [0.539, 4.684, 2.19], [10.933, 9.481, 8.166], [8.644, 5.967, 0.926], [3.874, 2.654, 9.54], [9.612, 1.018, 3.696], [5.771, 1.788, 1.369], [10.273, 0.58, 8.614], [6.314, 8.693, 4.275], [10.51, 6.931, 2.532], [2.18, 7.296, 10.923], [8.676, 10.12, 9.494], [0.274, 5.416, 10.881], [1.666, 5.441, 6.579], [6.01, 6.43, 5.697], [6.519, 7.255, 8.427], [0.204, 5.674, 4.531], [4.085, 7.438, 4.061], [0.398, 9.619, 1.662], [10.447, 0.342, 6.048], [3.66, 6.741, 7.63], [9.937, 2.758, 7.122], [8.072, 0.89, 7.062], [7.305, 0.168, 2.693], [6.469, 9.154, 10.378], [4.81, 7.24, 10.583], [10.422, 5.282, 6.84], [4.464, 8.974, 8.755], [2.22, 5.18, 9.154], [9.634, 8.419, 0.622], [0.907, 0.838, 1.963], [8.049, 4.611, 7.518], [7.577, 3.544, 0.796], [0.387, 10.856, 4.045], [7.686, 2.437, 9.096], [0.139, 7.631, 6.414], [2.812, 2.737, 2.143], [5.01, 4.171, 1.23], [0.496, 2.154, 4.597], [5.921, 4.349, 8.908], [2.116, 8.903, 7.572], [3.37, 5.133, 2.982], [7.227, 11.342, 0.074], [8.796, 9.911, 3.998], [2.999, 0.67, 0.473], [8.435, 4.746, 10.08], [6.476, 0.044, 8.963], [8.729, 4.089, 5.07], [10.927, 10.359, 10.7], [3.433, 9.459, 0.076], [8.609, 7.871, 5.48], [1.07, 2.719, 0.179], [3.91, 4.179, 7.338], [1.67, 7.074, 2.891], [4.482, 8.71, 6.174], [5.117, 10.665, 1.592]], "Si": [[5.274, 7.716, 5.148], [6.928, 1.352, 8.133], [10.219, 10.495, 9.247], [10.462, 9.802, 0.758], [2.846, 5.338, 7.652], [4.769, 3.221, 8.416], [7.218, 10.529, 10.069], [1.1, 10.742, 2.599], [3.594, 7.839, 0.046], [5.674, 8.08, 9.456], [0.4, 4.208, 0.591], [3.544, 10.677, 1.118], [1.346, 6.254, 10.037], [6.372, 0.328, 1.384], [0.623, 8.327, 7.827], [11.034, 0.867, 4.602], [1.961, 1.743, 1.142], [8.838, 11.179, 2.985], [3.457, 4.195, 1.63], [3.248, 6.741, 2.9], [9.192, 7.255, 1.673], [0.228, 6.004, 6.098], [3.658, 8.381, 7.514], [7.528, 4.056, 8.954], [0.378, 6.094, 2.998], [8.75, 4.492, 0.254], [6.289, 3.3, 1.763], [9.681, 1.18, 7.213], [7.963, 8.492, 4.187], [9.287, 4.144, 6.53]]}}, "structure_relaxed_by_dft": {"cubic_cell_side_angstrom": 11.324, "positions_angstrom": {"Li": [[7.597, 6.952, 6.802], [5.777, 8.566, 2.19], [6.873, 4.771, 4.641], [5.59, 5.805, 7.489], [2.484, 3.488, 10.175], [10.007, 9.03, 5.597], [8.289, 2.832, 3.744], [1.455, 3.4, 3.751]], "O": [[9.503, 10.738, 1.575], [0.593, 7.191, 8.903], [6.595, 3.565, 3.209], [2.728, 10.302, 2.553], [5.592, 2.1, 7.468], [7.922, 7.876, 2.531], [2.328, 4.627, 0.488], [3.97, 7.32, 1.662], [10.103, 3.75, 0.57], [0.459, 4.671, 2.188], [10.891, 9.486, 8.119], [8.566, 5.931, 0.9], [3.827, 2.58, 9.501], [9.623, 1.034, 3.675], [5.659, 1.821, 1.333], [10.223, 0.651, 8.591], [6.217, 8.59, 4.163], [10.342, 6.93, 2.579], [2.191, 7.201, 10.908], [8.665, 10.085, 9.471], [0.211, 5.396, 10.805], [1.631, 5.409, 6.557], [5.983, 6.39, 5.663], [6.515, 7.193, 8.402], [0.195, 5.658, 4.513], [3.9, 7.289, 4.213], [0.435, 9.486, 1.675], [10.411, 0.339, 6.03], [3.634, 6.724, 7.6], [9.884, 2.776, 7.051], [8.032, 0.883, 6.994], [7.314, 0.332, 2.657], [6.48, 9.082, 10.385], [4.837, 7.152, 10.584], [10.305, 5.312, 6.809], [4.463, 8.911, 8.775], [2.194, 5.142, 9.117], [9.638, 8.345, 0.519], [0.88, 0.752, 1.957], [7.938, 4.558, 7.432], [7.467, 3.551, 0.732], [0.398, 10.725, 4.064], [7.64, 2.394, 9.045], [0.143, 7.635, 6.365], [2.753, 2.678, 2.133], [4.888, 4.201, 1.184], [0.602, 2.111, 4.596], [5.869, 4.297, 8.905], [2.135, 8.908, 7.521], [3.232, 5.059, 2.989], [7.207, 0.018, 0.062], [8.68, 9.896, 3.992], [2.99, 0.613, 0.493], [8.426, 4.716, 9.974], [6.434, 0.001, 8.885], [8.677, 4.091, 4.988], [10.938, 10.352, 10.652], [3.45, 9.347, 0.139], [8.566, 7.765, 5.33], [1.016, 2.631, 0.167], [3.89, 4.161, 7.31], [1.604, 7.058, 2.825], [4.529, 8.704, 6.18], [5.159, 10.59, 1.584]], "Si": [[5.204, 7.663, 5.117], [6.88, 1.321, 8.067], [10.2, 10.489, 9.213], [10.455, 9.73, 0.747], [2.823, 5.32, 7.619], [4.721, 3.178, 8.386], [7.196, 10.47, 10.024], [1.126, 10.608, 2.624], [3.603, 7.734, 0.11], [5.679, 8.008, 9.451], [0.415, 4.174, 0.585], [3.571, 10.575, 1.167], [1.314, 6.223, 9.988], [6.342, 0.395, 1.367], [0.643, 8.335, 7.773], [11.03, 0.85, 4.594], [1.917, 1.668, 1.133], [8.808, 11.153, 2.967], [3.349, 4.143, 1.629], [3.173, 6.684, 2.942], [9.111, 7.246, 1.593], [0.207, 6.004, 6.073], [3.671, 8.369, 7.5], [7.476, 4.015, 8.895], [0.308, 6.084, 2.976], [8.697, 4.455, 0.228], [6.182, 3.336, 1.708], [9.637, 1.197, 7.168], [7.873, 8.455, 4.097], [9.208, 4.145, 6.46]]}}, "run_times": ["melt and quench on the learned potential PET-MAD-S 1.6 (with VASP's single points, to correct its pressure), 5 runs (102 atoms): 7,158 to 9,037 s each on 4 vCPUs (AMD EPYC).", "r²SCAN+rVV10 relaxation in VASP, 6 runs (102 atoms): 247 to 1,111 s each on 16 vCPUs (AMD EPYC, Intel Xeon).", "r²SCAN response to a field in VASP, 4 runs (102 atoms): 652 to 1,185 s each on 16 vCPUs (AMD EPYC, Intel Xeon).", "r²SCAN response to a field in VASP (again, by damped steps, as the Born charges had missed their sum rule), 2 runs (102 atoms): 798 to 2,070 s each on 16 vCPUs (AMD EPYC, Intel Xeon).", "r²SCAN+rVV10 force constants in VASP, 4 runs (102 atoms): 400 to 1,335 s each on 16 vCPUs (AMD EPYC, Intel Xeon).", "r²SCAN+rVV10 elastic constants in VASP, 6 runs (102 atoms): 613 to 1,259 s each on 16 vCPUs (AMD EPYC, Intel Xeon).", "HSE06 levels in VASP, 4 runs (102 atoms): 113 to 152 s each on 16 vCPUs (AMD EPYC, Intel Xeon).", "r²SCAN optical spectrum in VASP, 4 runs (102 atoms): 335 to 878 s each on 16 vCPUs (AMD EPYC, Intel Xeon).", "melt and quench on the learned potential PET-MAD-S 1.6 (102 atoms): 4,475 s on 4 vCPUs (Intel Xeon)."]}